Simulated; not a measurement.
{"formula": "Ni2Pd8Zn", "space_group": "C2/m", "property": "electric field gradients and quadrupole couplings", "method": {"name": "r²SCAN", "program": "our DFT code", "known_error": "In our tests on 74 crystals, none a known magnet or with a U, 83 quadrupole couplings lay typically 10% from the measured ones, but small ones can be far off, and in four salts with nearly degenerate d orbitals Fe's Mössbauer splittings were mostly 1.6 to 3 times too large."}, "notes": ["The gradients are for atoms at rest. Vzz is the tensor's principal value of largest size. A coupling is the size of eQVzz/h, for the isotope's tabulated quadrupole moment Q (Stone, IAEA, INDC(NDS)-0833, 2021). A site's number counts its element's sites in the structure's order.", "The gradient at Ni is less sure than the known error says. In our repeats of gradients over 0.3 × 10²¹ V/m² that passed our other checks, our DFT code's and VASP's sizes differed by over a quarter at 17 of 48 sites of Ni and 12 of 44 of Ir, against 4% of all others.", "The gradients are those of the magnetic state, whose order, uneven filling of the orbitals or slight distortion can give a site a gradient or an asymmetry that the structure's symmetry forbids. Where it makes a site's atoms differ, the largest is given. An NQR line leaves out the hyperfine field of that order, which would split it.", "The remaining notes are on the crystal's structure and ground state.", "r²SCAN can give a metal moments that are too large, or that the real one lacks, and can choose the wrong order."], "caution": "Some of these results are doubtful; see the notes after them.", "values": {"sites": {"Ni": {"Vzz_1e21_V_per_m2": 2.69, "asymmetry": 0.95, "isotope": "61Ni", "quadrupole_coupling_size_MHz": 10.5, "highest_NQR_line_MHz": 6.02}, "Pd1": {"Vzz_1e21_V_per_m2": 0.43, "asymmetry": 0.03, "isotope": "105Pd", "quadrupole_coupling_size_MHz": 6.85, "highest_NQR_line_MHz": 2.06}, "Pd2": {"Vzz_1e21_V_per_m2": 0.81, "asymmetry": 0.43, "isotope": "105Pd", "quadrupole_coupling_size_MHz": 13.0, "highest_NQR_line_MHz": 3.77}, "Pd3": {"Vzz_1e21_V_per_m2": -2.26, "asymmetry": 0.55, "isotope": "105Pd", "quadrupole_coupling_size_MHz": 36.0, "highest_NQR_line_MHz": 10.3}, "Pd4": {"Vzz_1e21_V_per_m2": -1.51, "asymmetry": 0.93, "isotope": "105Pd", "quadrupole_coupling_size_MHz": 24.2, "highest_NQR_line_MHz": 6.47}, "Zn": {"Vzz_1e21_V_per_m2": -1.07, "asymmetry": 0.33, "Vzz_axis": "at 24° to its shortest bond (to Pd)", "isotope": "67Zn", "quadrupole_coupling_size_MHz": 3.15, "highest_NQR_line_MHz": 0.926}}}, "structure": {"cell": {"a": 13.724, "b": 3.897, "c": 6.072, "beta": 106.28}, "sites": [["Ni", "4i", 0.2735, 0, 0.3604], ["Pd", "4i", 0.0973, 0, 0.4608], ["Pd", "4i", 0.1806, 0, 0.921], ["Pd", "4i", 0.3559, 0, 0.7995], ["Pd", "4i", 0.4551, 0, 0.2674], ["Zn", "2a", 0, 0, 0]], "relaxed_in": "r²SCAN", "starting_structure": "a calculated one from the Alexandria database"}, "ground_state": {"method": "r²SCAN", "program": "our DFT code", "energy_above_hull_meV_per_atom": 26, "magnetic_order": "ferromagnetic"}, "notes_on_the_results": {"notes": ["The gradient at Pd1, Pd2, Pd3 and Pd4 is what is left of large parts that cancel. In our repeats of gradients over 0.3 × 10²¹ V/m² that passed our other checks, our DFT code's and VASP's sizes differed by over a quarter at 3 of 36 sites of Pd and 12 of 55 of Pt.", "At Ni, Pd1, Pd2, Pd3 and Pd4, a coarser mesh of k-points may change the gradient by up to a quarter, or by 0.04 × 10²¹ V/m² where it is small.", "Where the asymmetry is near 1, Vzz's sign and axis say little."]}, "run_times": {"this_property": ["Our DFT code, r²SCAN single point with electric field gradients, 2 runs (11 atoms, spin-polarised): 92 s (600 k-points) and 2.9 min (1,280 k-points) on 16 vCPUs (AMD EPYC)."]}}